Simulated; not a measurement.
{"formula": "K2SnO2", "space_group": "P2_12_12_1", "property": "effective masses", "method": {"name": "r²SCAN without spin–orbit coupling or phonons, as the bare bands' conductivity masses, averaged over each edge's carriers at 300 K", "program": "The DFT code and BoltzTraP2 26.3.1", "known_error": "In our tests against HSE06 with spin–orbit coupling, r²SCAN's mean masses were 8% off for the electrons of 12 semiconductors and 13% off for the holes of nine, which were mostly too light."}, "notes": ["A carrier's mass is the harmonic mean over directions.", "The distance to the next band is the least at one k-point, among the states within 0.1 eV of the edge.", "The remaining notes are on the crystal's structure and ground state.", "The gap in r²SCAN is typically 20 to 30% too narrow, by our tests."], "structure": {"cell": {"a": 5.574, "b": 7.226, "c": 10.799}, "sites": [["K", "4a", -0.0007, 0.1367, 0.2372], ["K", "4a", 0.0068, 0.1129, 0.9176], ["Sn", "4a", 0.0092, 0.608, 0.94], ["O", "4a", 0.0132, 0.4091, 0.0694], ["O", "4a", 0.1308, 0.3159, 0.4487]], "relaxed_in": "r²SCAN", "starting_structure": "a calculated one from the Materials Cloud three-dimensional crystals database, as copied in the data set Massive Atomic Diversity"}, "values": {"electron_mass_mₑ": 1.8, "electron_masses_by_direction_mₑ": {"along b": 1.3, "along a": 1.4, "along c": 6.3}, "electron_density_of_states_mass_mₑ": 2.0, "effective_density_of_conduction_states_at_300_K_per_cm3": 7.1e+19, "conduction_bottom_at": "Γ", "distance_to_the_next_conduction_band_eV": 0.0, "hole_mass_mₑ": 2.2, "hole_masses_by_direction_mₑ": {"along b": 2.0, "along a": 2.4, "along c": 2.4}, "hole_density_of_states_mass_mₑ": 2.1, "effective_density_of_valence_states_at_300_K_per_cm3": 7.5e+19, "valence_top_at": "Γ", "distance_to_the_next_valence_band_eV": 0.07}, "ground_state": {"method": "r²SCAN", "program": "dft", "energy_above_hull_meV_per_atom": 0, "magnetic_order": "none"}, "run_times": {"this_property": ["r²SCAN single point with band energies, 6 runs (20 atoms, 24 k-points): from 17 s (bands at 41 k-points) to 66 s (bands at 320 k-points) on 16 vCPUs (AMD EPYC), summing to 3.6 min.", "BoltzTraP2, band interpolation and Boltzmann transport (20 atoms, 5 bands, 433 irreducible k-points): 12 s on 4 vCPUs (Intel Xeon).", "Together these used 59 vCPU-minutes."]}}